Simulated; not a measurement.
{"formula": "Rh3Si", "space_group": "I4/mcm", "property": "relaxed structure and formation energy", "method": {"name": "r²SCAN", "program": "dft", "known_error": "On alloys and other crystals with few anions or none in our tests, it missed measured formation enthalpies by 0.05 eV per atom and volumes by 1.5% on average. Its competing phases and elements may have used any of our builds. Put on one zero, their energies agreed within 0.13 meV per atom in nine of ten, but about one magnetic run in fifty ended in another state."}, "notes": ["A learned potential took the relaxation's first steps, and DFT finished it. No distortion of lower symmetry was looked for, except any that an order of spins or orbitals brings, so the crystal may be unstable against one.", "The hull is built from a list of measured and predicted phases of these elements, in the same method. Most of those were relaxed by a learned potential and then loosely by DFT, which in a few left the potential's cell as it was.", "In our tests the cohesive energies of 22 transition metals missed by 0.4 eV per atom on average, and a compound carries its elements' errors in proportion.", "The states at the Fermi level are averaged over about 0.1 eV.", "A label such as Rh1 counts that element's sites, in the structure's order.", "The formation energy is relative to fcc Rh and diamond Si."], "structure": {"cell": {"a": 5.177, "c": 7.956}, "sites": [["Rh", "4a", 0, 0, 0.25], ["Rh", "8h", 0.1843, 0.6843, 0], ["Si", "4b", 0, 0.5, 0.25]], "relaxed_in": "r²SCAN", "before_relaxation": {"source": "a calculated one from the Alexandria database", "space_group": "I4/mcm", "cell": {"a": 5.226, "c": 8.033}, "sites": [["Rh", "4a", 0, 0, 0.25], ["Rh", "8h", 0.1841, 0.6841, 0], ["Si", "4b", 0, 0.5, 0.25]]}}, "values": {"formation_energy_eV_per_atom": -0.517, "energy_above_hull_meV_per_atom": 45, "cohesive_energy_eV_per_atom": 5.76, "band_gap_eV": 0.0, "states_at_fermi_level_per_eV_per_atom": 0.8, "unenhanced_sommerfeld_coefficient_mJ_per_K2_per_mol_of_atoms": 1.89, "density_g_per_cm3": 10.49, "volume_Å3_per_atom": 13.33, "magnetic_order": "none", "dimensions_of_bonding": 3, "is_polar": false, "nearest_neighbours_Å": {"Rh–Si": 2.4}, "neighbours": {"Rh1": "4 Si at 2.59 Å and 8 Rh at 2.75 Å [distorted cuboctahedron]", "Rh2": "2 Si at 2.40 Å (112° apart) and 9 Rh (4 at 2.68, 1 at 2.70 and 4 at 2.75 Å)", "Si": "8 Rh (4 at 2.40 and 4 at 2.59 Å)"}, "shortest_distances_of_other_pairs_Å": {"Si–Si": 3.66}, "lowest_mixture_of_other_formulas": [{"formula": "Rh2Si", "space_group": "Pnma", "share_of_atoms": 0.75, "formation_energy_eV_per_atom": -0.748, "structure_is_from": "the Materials Project"}, {"formula": "Rh", "share_of_atoms": 0.25}], "energy_above_that_mixture_meV_per_atom": 45}, "notes_on_the_results": {"notes": ["Learned potentials relaxed some other structures of this formula and put them higher, and DFT didn't calculate them. The nearest are in space groups P6_3/mmc and I4/mmm, and are estimated to lie about 130 and 150 meV per atom higher.", "The relaxed crystal is itself among the listed phases, one built by analogy with a form of Ir₃Si.", "No lower state came from starting with parallel or opposed spins."]}, "run_times": {"relaxation_and_ground_state": ["The learned potential PET-MAD, first guess at the structure, which DFT may not use (8 atoms): 9 s on 4 vCPUs (Intel Xeon).", "r²SCAN single point, 11 runs: from 7 s (8 atoms, 7×7×7 k-mesh, light settings) to 34 s (16 atoms, 150 k-points, spin-polarised, light settings) on 4 vCPUs (Intel Xeon), summing to 3.1 min.", "r²SCAN single point (16 atoms, 150 k-points, spin-polarised, light settings): 9 s on 16 vCPUs (Intel Xeon).", "r²SCAN relaxation (8 atoms, 7×7×7 k-mesh, 6 steps): 12 s on 4 vCPUs (Intel Xeon).", "r²SCAN single point with band energies (8 atoms, 432 k-points, bands at 200 k-points): 20 s on 4 vCPUs (Intel Xeon).", "Together these used 18 vCPU-minutes."]}}